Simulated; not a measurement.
{"material": "amorphous SiO₂/largely crystalline HfO₂ with an oxide layer of 50% W and 50% Zr", "family": "dipole layers between amorphous silica and largely crystalline hafnia", "design": {"dopant": "W", "codopant": "Zr", "share": 50}, "added_cations_1e14_per_cm2": {"W": 3.63, "Zr": 3.63}, "method": "Learned potentials made this structure. NEP89 quenched the two films, and PET-MAD relaxed them, and then, with every mass set to 25 u, melted the middle of the stack at 5000 K, held it at 3200 K for 4.5 ps, cooled it to 1400 K in 9 ps and then to 100 K, and relaxed it. r²SCAN at 500 eV (PAW, Γ point, dipole correction) then relaxed it for up to 12 steps, towards 0.12 eV/Å. Atoms tagged 0 stayed where the potentials put them, and those tagged 2 moved as one body. The undoped stacks' and crystalline oxides' values were calculated beforehand in the DFT code, with the same PAW files. A threshold shift is the vacuum step of a blank, which is the same stack with a layer of HfO₂, less this stack's.", "check_against_measurements": "This method missed its check: for six elements, differences between mean shifts were 0.32 V off, where 0.25 was allowed and predicting no change gives 0.44. That supports a large change's direction, and not its size. The other quantities are unchecked. No measured shift was compared for W. No measured shift was compared for Zr.", "limits": "There is no silicon channel, gate metal or fixed charge, and the layer was put at the interface by hand. The potentials have no explicit long-range electrostatics. PET-MAD's energies favour large dipoles more than r²SCAN's do, so it probably exaggerates differences between layers. The slab's free faces can set its gap. The melt's height is fixed by an assumed volume for each oxide, which the added thickness mostly repeats.", "note": "This is one small glass. Its step scatters from glass to glass by 0.6 to 1.2 V, depending on the layer, so only the mean of many is a prediction. A state's shares are as the DFT code divides it among the atoms, and another division would give other shares.", "zero_of_the_shifts": "The blank only adds HfO₂ to HfO₂, which should shift nothing, yet its vacuum step lies 0.26 ± 0.05 V from that of the stack with no layer, for an unknown cause. So the zero of these shifts is unsure by about that much, and those from the blank were mostly more negative than the measured ones. This layer's mean shift is negative from the blank and positive from the stack with no layer, so the calculation doesn't show which way it moves a threshold.", "threshold_shift_of_all_cells_V": {"mean": -0.053, "standard_error": 0.065, "cells": 128, "mean_from_the_stack_with_no_layer": 0.211}, "r2SCAN": {"vacuum_step_hafnia_less_silica_eV": -0.594, "slab_gap_eV": 3.294, "highest_filled_state_shares": {"Si": 0.0, "O": 0.96, "Hf": 0.04, "Zr": 0.0, "W": 0.0}, "lowest_empty_state_shares": {"Si": 0.0, "O": 0.41, "Hf": 0.06, "Zr": 0.08, "W": 0.46}, "threshold_shift_V": -1.185, "largest_force_left_eV_per_angstrom": 0.114, "dopants": {"W": {"effective_coordination_number": 4.04, "oxygen_bond_angstrom": 1.792, "share_of_its_oxygens_on_Si": 0.06, "share_of_its_oxygens_on_Hf": 0.53}, "Zr": {"effective_coordination_number": 4.56, "oxygen_bond_angstrom": 2.042, "share_of_its_oxygens_on_Si": 0.32, "share_of_its_oxygens_on_Hf": 0.26}}, "Si_O_Si_bridges": 45, "oxygens_on_one_Si": 6, "O_O_bonds": 0}, "structure_from_the_learned_potentials": {"cell_angstrom": [10.5, 10.5, 30.0], "elements": "Si O O Si O O O O O O O O O O Si O O O O Si O Si O Si O O O Si O O Si O Si Si O O O O O Si O O Si Si Si Si Si O O O O O O Si Si O O O Si Si Si Si O O O O O O Si Si O O O O O Hf O O Hf Hf O O O Hf Hf O Hf O Hf O O Hf O O O O O O O O O O Hf Hf O Hf O Hf Hf Hf O O Hf O O O O O O O O Hf O O O O O O Hf O O Hf O Hf Hf O Hf O Hf Hf Hf O O O Zr O O W W O O Zr O O O W O O W O O O O O O Zr Zr O O O O O", "tags": "0110000011001011011111110101001001100110111010111110011011000011000001101222211212122212221112222212212111211111211122111211212112221111222121221111111111111111111111111111", "positions_angstrom": [[5.218, 5.362, 7.925], [9.894, 5.079, 12.421], [7.85, 3.797, 9.09], [4.324, 3.213, 6.036], [1.137, 1.319, 5.852], [6.629, 0.207, 6.054], [0.399, 10.289, 8.006], [4.559, 6.758, 7.366], [2.29, 3.903, 10.381], [1.81, 0.324, 12.05], [2.836, 3.386, 5.394], [2.194, 7.564, 6.582], [1.019, 9.241, 10.038], [7.838, 1.337, 8.171], [1.352, 3.03, 9.306], [1.124, 6.223, 10.813], [4.456, 1.588, 6.164], [9.01, 8.991, 9.724], [6.262, 6.605, 11.333], [8.315, 1.29, 12.12], [5.393, 5.174, 9.465], [4.385, 9.831, 9.332], [3.349, 0.283, 10.084], [5.546, 2.338, 11.662], [0.028, 6.51, 5.433], [9.089, 10.356, 12.115], [10.154, 7.907, 7.587], [10.059, 6.238, 11.31], [5.563, 3.87, 5.16], [4.366, 4.037, 7.458], [2.576, 1.531, 12.845], [4.326, 9.26, 6.213], [7.028, 4.199, 5.862], [9.198, 4.687, 8.961], [9.649, 7.694, 11.894], [3.38, 8.829, 8.578], [7.637, 2.713, 6.07], [5.309, 8.966, 10.308], [4.05, 1.938, 12.227], [1.472, 2.885, 6.13], [3.799, 5.865, 11.346], [7.247, 8.811, 11.886], [5.805, 8.152, 11.63], [0.607, 7.782, 6.263], [2.277, 5.222, 11.384], [0.201, 0.11, 6.384], [8.761, 8.95, 11.362], [5.653, 3.967, 11.818], [8.509, 1.822, 10.614], [8.67, 0.589, 16.172], [3.681, 6.108, 15.59], [1.792, 2.91, 7.722], [9.182, 0.542, 6.073], [5.325, 5.347, 11.036], [7.488, 2.257, 9.45], [9.522, 5.233, 7.483], [5.966, 2.105, 10.076], [1.149, 1.542, 9.886], [10.381, 8.952, 8.819], [7.81, 1.194, 6.57], [5.103, 0.162, 6.606], [3.623, 8.076, 7.152], [10.422, 3.741, 9.388], [6.707, 1.497, 12.47], [5.194, 0.178, 8.214], [0.514, 9.245, 5.549], [6.644, 5.122, 7.157], [0.252, 3.848, 5.657], [9.777, 5.136, 5.896], [1.77, 0.15, 10.432], [2.748, 0.785, 14.306], [8.309, 4.967, 5.174], [3.628, 7.254, 20.919], [5.52, 8.446, 23.016], [5.521, 5.727, 22.831], [2.023, 6.982, 24.413], [2.022, 5.728, 22.831], [9.979, 1.875, 18.268], [2.198, 5.765, 20.618], [5.518, 1.726, 24.404], [8.904, 7.052, 19.01], [3.768, 0.433, 24.769], [2.441, 8.305, 14.441], [7.269, 9.564, 23.302], [0.27, 4.319, 23.319], [2.017, 3.202, 23.022], [0.437, 3.261, 19.613], [7.267, 2.874, 24.839], [9.017, 1.726, 24.407], [9.02, 3.205, 23.026], [7.501, 1.784, 20.423], [6.999, 3.526, 19.452], [10.232, 8.288, 16.929], [7.269, 8.128, 24.835], [2.013, 0.478, 22.818], [9.024, 5.733, 22.837], [9.017, 0.48, 22.818], [2.022, 8.448, 23.015], [0.318, 4.52, 21.231], [0.268, 2.873, 24.84], [5.518, 0.476, 22.817], [5.055, 0.949, 16.67], [3.77, 4.316, 23.311], [5.621, 0.51, 20.436], [7.188, 4.536, 21.168], [7.476, 8.432, 19.442], [3.771, 8.13, 24.834], [1.87, 0.317, 20.679], [5.459, 6.138, 20.793], [8.756, 8.949, 15.821], [4.593, 8.628, 17.113], [3.858, 4.697, 21.204], [5.521, 6.98, 24.414], [0.193, 1.72, 20.906], [7.47, 8.554, 17.328], [5.682, 5.068, 19.043], [7.267, 0.432, 24.774], [3.773, 5.685, 24.786], [0.006, 9.828, 14.719], [9.188, 9.713, 19.233], [2.058, 10.162, 16.667], [3.771, 9.565, 23.298], [9.038, 4.204, 19.349], [4.187, 0.01, 18.963], [7.271, 5.685, 24.792], [0.461, 6.916, 20.362], [9.021, 8.451, 23.024], [0.233, 9.733, 21.242], [0.06, 8.302, 18.88], [5.52, 3.201, 23.02], [0.278, 5.686, 24.794], [2.017, 1.726, 24.406], [6.59, 10.319, 18.691], [9.063, 0.532, 20.773], [9.093, 5.834, 20.657], [3.063, 6.685, 18.507], [0.272, 9.567, 23.3], [0.265, 0.432, 24.775], [9.023, 6.983, 24.42], [3.682, 8.48, 19.251], [7.27, 4.319, 23.316], [1.799, 9.295, 19.289], [3.768, 2.874, 24.835], [0.275, 8.129, 24.833], [3.608, 6.677, 13.756], [2.112, 1.802, 19.268], [5.577, 7.819, 19.461], [5.874, 9.84, 16.93], [1.768, 9.862, 14.999], [4.698, 8.153, 12.786], [3.836, 3.635, 17.207], [10.302, 3.614, 13.663], [3.777, 10.006, 21.193], [1.808, 4.505, 19.107], [6.333, 5.676, 16.484], [7.082, 5.835, 14.888], [6.65, 9.683, 15.332], [2.173, 5.321, 13.021], [9.03, 2.184, 16.819], [7.394, 7.016, 20.984], [8.138, 4.475, 14.545], [5.653, 5.846, 13.83], [9.147, 2.194, 13.153], [8.134, 7.316, 14.768], [9.138, 5.927, 10.004], [4.283, 5.512, 17.376], [3.811, 1.881, 18.108], [7.252, 9.783, 21.124], [5.206, 2.32, 19.516], [7.53, 2.949, 17.397], [10.111, 3.136, 15.732], [1.519, 2.728, 13.116]]}, "structure_after_r2SCAN": {"cell_angstrom": [10.5, 10.5, 30.0], "elements": "Si O O Si O O O O O O O O O O Si O O O O Si O Si O Si O O O Si O O Si O Si Si O O O O O Si O O Si Si Si Si Si O O O O O O Si Si O O O Si Si Si Si O O O O O O Si Si O O O O O Hf O O Hf Hf O O O Hf Hf O Hf O Hf O O Hf O O O O O O O O O O Hf Hf O Hf O Hf Hf Hf O O Hf O O O O O O O O Hf O O O O O O Hf O O Hf O Hf Hf O Hf O Hf Hf Hf O O O Zr O O W W O O Zr O O O W O O W O O O O O O Zr Zr O O O O O", "tags": "0110000011001011011111110101001001100110111010111110011011000011000001101222211212122212221112222212212111211111211122111211212112221111222121221111111111111111111111111111", "positions_angstrom": [[5.218, 5.362, 7.925], [10.085, 5.035, 12.358], [7.926, 3.808, 9.15], [4.324, 3.213, 6.036], [1.137, 1.319, 5.852], [6.629, 0.207, 6.054], [0.399, 10.289, 8.006], [4.559, 6.758, 7.366], [2.357, 3.892, 10.406], [1.952, 0.26, 12.073], [2.836, 3.386, 5.394], [2.194, 7.564, 6.582], [1.037, 9.245, 10.034], [7.838, 1.337, 8.171], [1.414, 3.018, 9.327], [1.315, 6.256, 10.872], [4.456, 1.588, 6.164], [9.032, 8.978, 9.738], [6.376, 6.574, 11.22], [8.549, 1.305, 12.12], [5.348, 5.118, 9.462], [4.419, 9.804, 9.337], [3.398, 0.266, 10.085], [5.75, 2.3, 11.71], [0.028, 6.51, 5.433], [9.221, 10.322, 12.134], [10.154, 7.907, 7.587], [10.229, 6.241, 11.306], [5.563, 3.87, 5.16], [4.366, 4.037, 7.458], [2.818, 1.398, 12.872], [4.326, 9.26, 6.213], [7.028, 4.199, 5.862], [9.277, 4.696, 8.98], [9.766, 7.68, 11.895], [3.38, 8.829, 8.578], [7.637, 2.713, 6.07], [5.352, 8.933, 10.307], [4.277, 1.836, 12.24], [1.472, 2.885, 6.13], [3.946, 5.748, 11.487], [7.336, 8.782, 11.886], [5.91, 8.101, 11.604], [0.607, 7.782, 6.263], [2.391, 5.177, 11.461], [0.201, 0.11, 6.384], [8.854, 8.927, 11.385], [5.838, 3.938, 11.824], [8.672, 1.771, 10.579], [9.304, 0.475, 16.406], [4.186, 5.932, 15.656], [1.792, 2.91, 7.722], [9.182, 0.542, 6.073], [5.45, 5.289, 11.029], [7.604, 2.244, 9.476], [9.522, 5.233, 7.483], [6.109, 2.047, 10.124], [1.216, 1.536, 9.923], [10.381, 8.952, 8.819], [7.81, 1.194, 6.57], [5.103, 0.162, 6.606], [3.623, 8.076, 7.152], [10.49, 3.737, 9.392], [6.958, 1.542, 12.522], [5.194, 0.178, 8.214], [0.514, 9.245, 5.549], [6.644, 5.122, 7.157], [0.252, 3.848, 5.657], [9.777, 5.136, 5.896], [1.825, 0.13, 10.456], [3.118, 0.574, 14.27], [8.309, 4.967, 5.174], [4.36, 7.165, 21.059], [6.277, 8.374, 23.16], [6.278, 5.655, 22.975], [2.78, 6.909, 24.557], [2.779, 5.656, 22.975], [10.819, 1.923, 18.247], [2.939, 5.678, 20.759], [6.275, 1.654, 24.548], [9.653, 6.973, 19.129], [4.525, 0.361, 24.913], [2.759, 8.064, 14.536], [8.026, 9.491, 23.446], [1.027, 4.246, 23.463], [2.774, 3.129, 23.166], [1.179, 3.192, 19.735], [8.024, 2.801, 24.983], [9.774, 1.654, 24.551], [9.777, 3.132, 23.17], [8.27, 1.706, 20.534], [7.735, 3.467, 19.61], [10.85, 8.171, 16.984], [8.026, 8.055, 24.979], [2.77, 0.405, 22.962], [9.781, 5.66, 22.981], [9.774, 0.407, 22.962], [2.779, 8.376, 23.159], [1.082, 4.448, 21.363], [1.025, 2.8, 24.984], [6.275, 0.403, 22.961], [5.67, 0.905, 16.808], [4.527, 4.244, 23.455], [6.378, 0.438, 20.588], [7.922, 4.461, 21.311], [8.221, 8.346, 19.572], [4.528, 8.057, 24.978], [2.594, 0.231, 20.828], [6.199, 6.065, 20.93], [9.308, 8.854, 15.976], [5.227, 8.54, 17.271], [4.608, 4.616, 21.343], [6.278, 6.907, 24.558], [0.909, 1.633, 20.992], [8.074, 8.431, 17.484], [6.397, 5.008, 19.166], [8.024, 0.359, 24.918], [4.53, 5.612, 24.93], [0.428, 9.729, 14.749], [9.962, 9.618, 19.354], [2.509, 9.985, 16.707], [4.528, 9.492, 23.442], [9.78, 4.144, 19.501], [4.972, -0.072, 19.07], [8.028, 5.612, 24.936], [1.209, 6.843, 20.458], [9.778, 8.378, 23.168], [0.974, 9.66, 21.398], [0.803, 8.2, 18.929], [6.277, 3.128, 23.164], [1.035, 5.613, 24.938], [2.774, 1.654, 24.55], [7.355, 10.28, 18.823], [9.801, 0.425, 20.917], [9.86, 5.771, 20.79], [3.738, 6.634, 18.65], [1.029, 9.494, 23.444], [1.022, 0.359, 24.919], [9.78, 6.911, 24.564], [4.405, 8.416, 19.41], [8.027, 4.246, 23.46], [2.519, 9.23, 19.419], [4.525, 2.801, 24.979], [1.032, 8.057, 24.977], [3.911, 6.495, 13.842], [2.873, 1.712, 19.433], [6.307, 7.779, 19.644], [6.478, 9.802, 17.144], [2.178, 9.681, 15.054], [4.852, 8.024, 12.801], [4.54, 3.576, 17.329], [10.632, 3.622, 13.644], [4.522, 9.928, 21.312], [2.581, 4.402, 19.239], [6.863, 5.669, 16.526], [7.564, 5.829, 14.909], [7.239, 9.648, 15.539], [2.277, 5.223, 13.106], [9.691, 2.114, 16.91], [8.154, 6.935, 21.109], [8.615, 4.456, 14.574], [6.139, 5.888, 13.853], [9.469, 2.206, 13.076], [8.632, 7.294, 14.832], [9.308, 5.963, 9.987], [4.918, 5.456, 17.484], [4.562, 1.871, 18.306], [8.008, 9.706, 21.257], [5.952, 2.257, 19.715], [8.232, 2.895, 17.568], [10.595, 3.058, 15.678], [1.825, 2.62, 13.186]]}, "run_times": ["melt and quench of 2 cells with the learned potential PET-MAD, 64 runs (172 atoms): 2,809 to 6,011 s each on 4 vCPUs (AMD EPYC, Intel Xeon).", "r²SCAN relaxation, 128 runs (172 atoms): 131 to 934 s each on 16 vCPUs (AMD EPYC, Intel Xeon).", "HSE06 single point, 4 runs (172 atoms): 763 to 1,164 s each on 16 vCPUs (Intel Xeon)."]}